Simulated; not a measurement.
{"formula": "Pd2Pt4Au", "space_group": "C2/m", "property": "Mössbauer parameters", "of": {"nucleus": "197Au"}, "method": {"name": "r²SCAN", "program": "dft", "known_error": "Those of linear gold(I) were 11 to 38% too small, and those of square-planar gold(III) up to 1.9 mm/s off, most of all where the measured one is near zero."}, "notes": ["Spin–orbit coupling is left out, which can move the gradients at and beside Pt and Au. In our tests it moved some heavy elements' by next to nothing, and Bi's in Bi₂Se₃ by over half."], "values": {"sites": {"Au": {"isomer_shift_mm_per_s": null, "quadrupole_splitting_mm_per_s": 0.18, "Vzz_1e21_V_per_m2": 1.69, "asymmetry": 0.01, "Vzz_axis": "towards a neighbouring Pd"}}}, "structure": {"cell": {"a": 8.802, "b": 3.949, "c": 6.289, "beta": 98.33}, "sites": [["Pd", "4i", 0.2858, 0, 0.8568], ["Pt", "4i", 0.1445, 0, 0.4322], ["Pt", "4i", 0.4292, 0, 0.2901], ["Au", "2a", 0, 0, 0]], "relaxed_in": "r²SCAN", "starting_structure": "a calculated one from the Alexandria database"}, "ground_state": {"method": "r²SCAN", "program": "dft", "energy_above_hull_meV_per_atom": 40, "magnetic_order": "none"}, "notes_on_the_results": {"notes": ["The parameters are for atoms at rest. Velocities are for the γ ray of 77.3 keV. The splitting has the sign of eQVzz, for the ground level's tabulated quadrupole moment Q of +547 mb (Stone, IAEA, INDC(NDS)-0833, 2021).", "At Au the isomer shift comes out as +0.51 mm/s.", "At Au, a coarser mesh of k-points changes the quadrupole splitting by 0.01 mm/s.", "By Löwdin's projections in the DFT code, Au's d orbitals hold 9.67 electrons, and dxy + dx²−y² − (dxz + dyz)/2 − dz² is 0.00, with z along the axis of Vzz. These counts move charge from anions to cations, so they compare only between sites with like neighbours, and to about 0.03 electron. A positive imbalance makes Vzz more positive, but uneven p orbitals, which aren't counted, often outweigh it.", "The isomer shift is against a source in Pt, from the density at the nucleus by a straight line that is fitted to the measured shifts of 12 sites. It misses those by nearly a fifth of their range, so the shift isn't given as a value."]}, "run_times": {"this_property": ["r²SCAN single point with electric field gradients (7 atoms, 3,750 k-points): 51 s on 16 vCPUs (Intel Xeon).", "r²SCAN single point with electric field gradients on a coarser k-mesh as a check (7 atoms, 1,920 k-points): 1.9 min on 4 vCPUs (Intel Xeon).", "r²SCAN single point (7 atoms, 810 k-points): 44 s on 4 vCPUs (AMD EPYC).", "Together these used 24 vCPU-minutes."]}}